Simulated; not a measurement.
{"formula": "TlIrO3", "space_group": "R-3", "property": "plasma frequency and Fermi velocity", "method": {"name": "r²SCAN+rVV10", "program": "The DFT code and BoltzTraP2 26.3.1", "known_error": "In our tests on 28 metals, its plasma frequencies missed the measured ones by 13% in the median and were mostly too high, most of all in the magnets Fe and FeSn, at 1.7 and 2.6 times the measured."}, "notes": ["BoltzTraP2 interpolated the bands from 2024 irreducible k-points. The sums over the Fermi surface are at 300 K, without spin–orbit coupling. The plasma frequency is Drude's, unscreened. All electrons are taken to have one mean free path λ, which isn't calculated. Correlations that make electrons heavier are left out.", "These are the figures of the magnetic order that is given, and can change much with that order.", "The remaining notes are on the crystal's structure and ground state.", "The ground state's two gaps alone don't show whether spin–orbit coupling has inverted the bands.", "Without a U, r²SCAN+rVV10 can turn an insulating oxide or halide with moments into a metal.", "r²SCAN+rVV10 can give a metal moments that are too large, or that the real one lacks, and can choose the wrong order."], "caution": "Some of these results are doubtful; see the notes after them.", "structure": {"cell": {"a": 5.354, "c": 18.664}, "sites": [["Tl", "6c", 0, 0, 0.1268], ["Ir", "6c", 0, 0, 0.3337], ["O", "18f", 0.0004, 0.3964, 0.9426]], "relaxed_in": "r²SCAN+rVV10", "starting_structure": "a calculated one, made by putting other elements into a structure from the Materials Project or the Crystallography Open Database and relaxing it with the learned potential PET-OMat"}, "values": {"plasma_frequency_eV": 0.76, "rms_fermi_velocity_1e5_m_per_s": 1.25, "resistivity_times_mean_free_path_1e-16_ohm_m2": 129, "lowest_plasma_frequency_eV": 0.32, "highest_plasma_frequency_eV": 0.9, "resistivity_times_mean_free_path_along_best_axis_1e-16_ohm_m2": 97.2, "resistivity_times_mean_free_path_along_worst_axis_1e-16_ohm_m2": 377}, "ground_state": {"method": "r²SCAN+rVV10", "program": "dft", "energy_above_hull_meV_per_atom": 127, "magnetic_order": "antiferromagnetic", "kind_of_order_is_decided_in_this_method": false}, "notes_on_the_results": {"notes": ["The plasma frequency is 0.90 eV in the ab plane and 0.32 along c, with a root mean square of 0.76. On their own k-mesh, these sums have 0.22 states per eV and atom at the Fermi level.", "The resistivity times λ is 97.2 × 10⁻¹⁶ Ω m² in the ab plane and 377 along c, with a harmonic mean of 129.", "In this method it has few carriers, whose number rests on a slight overlap of the bands, so these figures are only rough.", "The remaining notes are on the crystal's structure and ground state.", "The magnetic order is undecided, since the lowest states are too close to rank with confidence.", "The moments vanish in a run with spin–orbit coupling, so the magnetic order that is given may exist only without it."]}, "run_times": {"this_property": ["r²SCAN+rVV10 single point with band energies, 8 runs (10 atoms, 675 k-points, spin-polarised): from 25 s (bands at 266 k-points) to 1.8 min (bands at 1,012 k-points) on 16 vCPUs, summing to 6.9 min.", "BoltzTraP2, band interpolation and Boltzmann transport, 4 runs (10 atoms, 8 bands): from 5 s (114 irreducible k-points) to 34 s (2,024 irreducible k-points) on 4 vCPUs (AMD EPYC), summing to 54 s.", "Together these used 1.9 vCPU-hours."]}}